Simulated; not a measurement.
{"formula": "CaMnTi8(PO4)12", "space_group": "R-3", "property": "band gap and magnetic moments under pressure", "method": {"name": "r²SCAN+U (U = 1.7 eV on Mn and 1.4 eV on Ti), from cells of slightly less and more volume with the shape and atoms relaxed, at 0 K", "program": "dft", "known_error": "In our tests of r²SCAN on nine mostly stiff crystals without moments, the gap's dE/d ln V was on average 1.0 eV from the measured one and its dE/dP 7 meV per GPa, though a soft crystal's error per GPa can be many times that, and those tests say nothing of a magnet's slopes."}, "notes": ["The remaining notes are on the crystal's structure and ground state.", "In our tests on oxides of divalent Mn or Ni, the gap in r²SCAN with a U was mostly too narrow, by up to 1.8 eV.", "r²SCAN+U can choose the wrong magnetic order, or give one to a crystal that really has none."], "caution": "Some of these results are doubtful; see the notes after them.", "values": {"gap_slope_with_pressure_meV_per_GPa": null, "gap_slope_with_log_volume_eV": null, "least_direct_gap_slope_with_log_volume_eV": null, "log_moment_slope_with_log_volume": 0.0, "hydrostatic_bulk_modulus_GPa": 88.2}, "structure": {"cell": {"a": 8.506, "c": 42.999}, "sites": [["Ca", "3a", 0, 0, 0], ["Mn", "3b", 0, 0, 0.5], ["Ti", "6c", 0, 0, 0.075], ["Ti", "6c", 0, 0, 0.1826], ["Ti", "6c", 0, 0, 0.3205], ["Ti", "6c", 0, 0, 0.4276], ["P", "18f", 0.0037, 0.2871, 0.6253], ["P", "18f", 0.008, 0.2907, 0.1273], ["O", "18f", 0.0168, 0.1948, 0.0976], ["O", "18f", 0.0078, 0.8154, 0.405], ["O", "18f", -0.0037, 0.8186, 0.0438], ["O", "18f", 0.0153, 0.836, 0.5394], ["O", "18f", 0.0277, 0.1996, 0.1561], ["O", "18f", 0.0592, 0.2099, 0.6524], ["O", "18f", 0.0397, 0.2037, 0.7928], ["O", "18f", 0.0605, 0.213, 0.2966]], "relaxed_in": "r²SCAN+U (U = 1.7 eV on Mn and 1.4 eV on Ti)", "starting_structure": "a calculated one from the Materials Project"}, "ground_state": {"method": "r²SCAN+U", "program": "dft", "energy_above_hull_meV_per_atom": 0, "band_gap_eV": 3.04, "magnetic_order": "ferromagnetic", "kind_of_order_is_decided_in_this_method": false}, "notes_on_the_results": {"notes": ["With 2% less and more volume (steps of 0.02 in ln V), and the shape and atoms relaxed, in the same magnetic order, the pressure changes by +1.61 and −1.92 GPa, which is a bulk modulus of 88.2 GPa. Each 1% of volume changes a by 0.39% and c by 0.23%.", "The r²SCAN+U gap changes by −34 meV when squeezed and by +6 meV when stretched. Those make no single slope, as the top of the valence bands moves to another k-point when stretched. The squeezed side alone gives a dE/d ln V of 1.72 eV and the stretched side 0.31, and neither counts as a result.", "The least direct gap is given no slope, since the cell folds the bands of a smaller one.", "The integral of the spin density's size, which is 0.07 μB per atom, changes by 0.00% when squeezed and by +0.01% when stretched, so d ln m/d ln V is 0.00. The net moment doesn't change.", "The remaining notes are on the crystal's structure and ground state.", "The magnetic order is undecided, since the lowest states are too close to rank with confidence. The spins lie 8.5 Å or more apart and hardly couple, so they would be paramagnetic at all but the lowest temperatures."]}, "run_times": {"this_property": ["r²SCAN+U relaxation in a fixed cell, 7 runs (70 atoms, 49 k-points, spin-polarised): from 44 s (2 steps) to 4.4 min (8 steps) on 16 vCPUs, summing to 19 min.", "r²SCAN+U single point with band energies, 3 runs (70 atoms, 49 k-points, spin-polarised): from 75 s (bands at 31 k-points) to 4.9 min (bands at 32 k-points) on 16 vCPUs (Intel Xeon), summing to 7.9 min.", "Together these used 7.1 vCPU-hours."]}}